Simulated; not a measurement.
{"material": "amorphous SiO₂/largely crystalline HfO₂ with an oxide layer of 75% Eu and 25% U", "family": "dipole layers between amorphous silica and largely crystalline hafnia", "design": {"dopant": "Eu", "codopant": "U", "share": 25}, "added_cations_1e14_per_cm2": {"Eu": 5.44, "U": 1.81}, "method": "Learned potentials made this structure. NEP89 quenched the two films, and PET-MAD relaxed them, and then, with every mass set to 25 u, melted the middle of the stack at 5000 K, held it at 3200 K for 4.5 ps, cooled it to 1400 K in 9 ps and then to 100 K, and relaxed it. r²SCAN in VASP at 420 eV (PAW, Γ point, dipole correction) then relaxed it for up to 12 steps, towards 0.12 eV/Å. Atoms tagged 0 stayed where the potentials put them, and those tagged 2 moved as one body. A threshold shift is the vacuum step of a blank, which is the same stack with a layer of HfO₂, less this stack's. The learned potential is poor for open 4f shells, so it melted Y in place of Eu, and only the DFT relaxation tells the two apart. There Eu is trivalent, with its 4f electrons held in the core, so their levels are left out of the gap. Our DFT code has no PAW file of Eu, Gd or Yb with 4f in the core, so VASP calculated these cells. The undoped ones are our DFT code's.", "check_against_measurements": "This method missed its check: for six elements, differences between mean shifts were 0.32 V off, where 0.25 was allowed and predicting no change gives 0.44. That supports a large change's direction, and not its size. The other quantities are unchecked. No measured shift was compared for Eu. No measured shift was compared for U.", "limits": "There is no silicon channel, gate metal or fixed charge, and the layer was put at the interface by hand. The potentials have no explicit long-range electrostatics. PET-MAD's energies favour large dipoles more than r²SCAN's do, so it probably exaggerates differences between layers. The slab's free faces can set its gap. The melt's height is fixed by an assumed volume for each oxide, which the added thickness mostly repeats.", "note": "This is one small glass. Its step scatters from glass to glass by 0.6 to 1.2 V, depending on the layer, so only the mean of many is a prediction. A state's shares are of its weight inside VASP's PAW spheres, and another division would give other shares.", "zero_of_the_shifts": "The blank only adds HfO₂ to HfO₂, which should shift nothing, yet its vacuum step lies 0.26 ± 0.05 V from that of the stack with no layer, for an unknown cause. So the zero of these shifts is unsure by about that much, and those from the blank were mostly more negative than the measured ones.", "threshold_shift_of_all_cells_V": {"mean": -0.337, "standard_error": 0.071, "cells": 123, "mean_from_the_stack_with_no_layer": -0.099}, "r2SCAN": {"vacuum_step_hafnia_less_silica_eV": -0.319, "slab_gap_eV": 0.883, "highest_filled_state_shares": {"O": 0.95, "Si": 0.0, "Hf": 0.05, "Eu": 0.0, "U": 0.0}, "lowest_empty_state_shares": {"O": 0.05, "Si": 0.0, "Hf": 0.01, "Eu": 0.01, "U": 0.94}, "threshold_shift_V": -0.971, "largest_force_left_eV_per_angstrom": 0.151, "dopants": {"Eu": {"effective_coordination_number": 5.63, "oxygen_bond_angstrom": 2.331, "share_of_its_oxygens_on_Si": 0.37, "share_of_its_oxygens_on_Hf": 0.53}, "U": {"effective_coordination_number": 5.22, "oxygen_bond_angstrom": 2.093, "share_of_its_oxygens_on_Si": 0.25, "share_of_its_oxygens_on_Hf": 0.58}}, "Si_O_Si_bridges": 42, "oxygens_on_one_Si": 12, "O_O_bonds": 0}, "structure_from_the_learned_potentials": {"cell_angstrom": [10.5, 10.5, 30.0], "elements": "O Si O Si O O O Si Si Si Si O O O O O O O Si O O O O O O O O Si Si O O O Si Si Si Si O O O O O Si O Si Si O O Si O O O Si Si Si O O Si O O O O O O O O O O Si Si O O Si O O O Hf Hf O O O O Hf Hf O O Hf O O O Hf Hf O Hf O O O O O O Hf Hf Hf O Hf Hf O O O O O O O O O Hf Hf Hf O O O O Hf Hf O O O Hf O O Hf O Hf Hf O Hf O O O O Hf O O O O O O Eu Eu O Eu O Eu O U O Eu O O O O O Eu O O O U O", "tags": "00011100100010000111001100100010110000110000111000011111110011111011111012211122112222122111112111222211121111111112222122222211112121212212222211111111111111111111111", "positions_angstrom": [[5.39, 8.342, 6.084], [2.246, 3.444, 6.168], [2.34, 6.485, 8.152], [2.551, 9.037, 11.636], [8.868, 5.826, 10.365], [5.939, 9.93, 12.642], [1.194, 2.421, 5.45], [0.856, 8.887, 6.666], [8.985, 4.342, 9.732], [4.861, 2.137, 6.782], [2.404, 6.354, 6.523], [0.125, 1.775, 7.775], [0.267, 0.673, 12.362], [1.341, 10.381, 6.228], [5.27, 7.155, 8.399], [6.27, 3.005, 6.794], [5.158, 4.375, 8.642], [3.584, 3.331, 10.547], [1.494, 1.366, 11.519], [6.033, 7.192, 13.084], [3.773, 2.955, 5.875], [7.704, 4.504, 8.678], [8.42, 9.533, 13.082], [1.998, 0.215, 14.323], [3.962, 6.274, 6.154], [1.108, 8.76, 8.264], [2.57, 8.272, 10.238], [6.443, 4.4, 7.647], [5.823, 9.786, 6.697], [7.312, 9.922, 6.108], [7.734, 10.353, 10.645], [1.628, 7.661, 5.928], [7.056, 7.581, 19.406], [7.129, 2.939, 11.64], [0.986, 2.712, 8.755], [5.941, 8.342, 9.255], [6.418, 5.698, 6.655], [5.719, 9.681, 8.326], [1.892, 2.696, 12.332], [1.235, 8.793, 12.545], [4.353, 1.982, 8.333], [0.433, 1.247, 6.272], [5.031, 0.62, 6.224], [8.786, 10.09, 6.661], [0.75, 10.055, 13.483], [5.378, 8.342, 10.721], [3.787, 8.672, 12.654], [1.553, 7.498, 9.165], [9.752, 8.802, 6.398], [9.444, 0.815, 5.809], [1.853, 4.984, 5.832], [3.404, 3.354, 12.194], [9.847, 6.956, 10.968], [5.374, 8.383, 12.323], [4.374, 2.304, 12.956], [2.698, 0.193, 11.554], [7.47, 10.464, 12.229], [6.051, 2.617, 10.458], [0.121, 3.906, 9.402], [8.699, 10.322, 8.277], [7.535, 8.13, 9.203], [6.794, 3.952, 12.842], [0.937, 6.252, 18.546], [0.692, 6.601, 10.141], [1.322, 1.681, 9.96], [2.088, 3.343, 7.766], [9.926, 6.647, 12.55], [8.498, 9.366, 9.609], [4.777, 3.053, 9.519], [8.526, 3.262, 10.86], [7.428, 1.562, 12.572], [5.295, 6.881, 6.797], [3.783, 9.284, 15.723], [7.811, 0.746, 24.546], [7.483, 9.496, 22.733], [4.855, 5.883, 20.367], [8.674, 0.706, 17.479], [0.99, 8.023, 20.869], [10.252, 0.751, 24.495], [4.955, 9.502, 22.536], [8.58, 3.458, 20.028], [2.519, 6.048, 16.567], [1.121, 4.246, 23.021], [2.56, 4.244, 24.548], [5.002, 7.75, 24.495], [8.957, 5.996, 24.121], [6.127, 4.353, 20.94], [7.811, 4.246, 24.55], [2.234, 2.496, 22.734], [5.197, 2.515, 20.358], [2.252, 7.815, 19.29], [4.158, 1.276, 19.245], [1.938, 4.504, 19.231], [3.754, 7.669, 20.601], [2.561, 0.745, 24.547], [0.136, 1.036, 16.774], [10.443, 9.522, 14.753], [0.823, 0.685, 20.889], [7.483, 2.497, 22.734], [3.706, 5.995, 24.122], [3.707, 9.494, 24.121], [6.371, 4.247, 23.023], [9.076, 5.423, 17.615], [10.22, 2.459, 20.395], [10.224, 9.587, 20.386], [2.233, 9.496, 22.733], [6.582, 6.061, 18.97], [6.374, 7.68, 20.879], [8.134, 0.643, 15.447], [3.675, 4.169, 20.204], [3.387, 6.166, 18.573], [3.311, 9.261, 18.33], [6.16, 0.828, 20.931], [2.526, 4.054, 17.196], [7.672, 4.238, 18.547], [1.12, 0.746, 23.022], [8.957, 2.496, 24.123], [10.252, 4.251, 24.492], [10.206, 2.503, 22.537], [0.945, 4.076, 20.907], [7.812, 7.746, 24.547], [1.121, 7.746, 23.019], [8.956, 9.496, 24.122], [2.561, 7.744, 24.546], [10.205, 9.505, 22.536], [10.205, 6.005, 22.536], [8.397, 9.159, 15.068], [6.472, 8.85, 15.63], [0.609, 3.052, 18.664], [9.86, 5.776, 14.338], [2.233, 5.994, 22.733], [9.83, 7.305, 17.588], [6.371, 7.746, 23.022], [8.422, 2.771, 17.195], [6.37, 0.745, 23.021], [5.906, 3.246, 18.53], [7.484, 5.995, 22.735], [10.252, 7.751, 24.492], [8.664, 7.854, 19.315], [3.706, 2.495, 24.123], [4.956, 2.502, 22.539], [5.001, 4.25, 24.494], [5.002, 0.747, 24.494], [4.955, 6.004, 22.538], [6.058, 8.589, 18.6], [6.61, 0.446, 17.77], [4.804, 9.712, 20.246], [5.23, 5.328, 13.963], [3.547, 4.815, 12.785], [4.439, 2.752, 17.0], [3.991, 6.253, 15.478], [0.019, 3.425, 16.59], [9.16, 3.991, 14.745], [1.644, 10.026, 16.604], [9.092, 7.148, 15.52], [7.337, 2.659, 14.81], [1.358, 7.907, 16.554], [5.199, 1.099, 15.579], [5.757, 3.846, 15.613], [2.772, 1.023, 16.825], [9.608, 8.523, 10.473], [4.108, 0.404, 13.795], [0.639, 9.124, 18.625], [9.191, 0.662, 19.473], [9.03, 9.202, 17.06], [5.254, 9.854, 16.888], [0.909, 5.339, 15.462]]}, "structure_after_r2SCAN": {"cell_angstrom": [10.5, 10.5, 30.0], "elements": "O Si O Si O O O Si Si Si Si O O O O O O O Si O O O O O O O O Si Si O O O Si Si Si Si O O O O O Si O Si Si O O Si O O O Si Si Si O O Si O O O O O O O O O O Si Si O O Si O O O Hf Hf O O O O Hf Hf O O Hf O O O Hf Hf O Hf O O O O O O Hf Hf Hf O Hf Hf O O O O O O O O O Hf Hf Hf O O O O Hf Hf O O O Hf O O Hf O Hf Hf O Hf O O O O Hf O O O O O O Eu Eu O Eu O Eu O U O Eu O O O O O Eu O O O U O", "tags": "00011100100010000111001100100010110000110000111000011111110011111011111012211122112222122111112111222211121111111112222122222211112121212212222211111111111111111111111", "positions_angstrom": [[5.39, 8.342, 6.084], [2.246, 3.444, 6.168], [2.34, 6.485, 8.152], [2.532, 9.1, 11.693], [8.857, 5.811, 10.402], [5.952, 10.035, 12.578], [1.194, 2.421, 5.45], [0.856, 8.887, 6.666], [8.991, 4.342, 9.727], [4.861, 2.137, 6.782], [2.404, 6.354, 6.523], [0.125, 1.775, 7.775], [0.251, 0.777, 12.34], [1.341, 10.381, 6.228], [5.27, 7.155, 8.399], [6.27, 3.005, 6.794], [5.158, 4.375, 8.642], [3.525, 3.388, 10.486], [1.491, 1.439, 11.502], [6.122, 7.336, 13.031], [3.773, 2.955, 5.875], [7.704, 4.504, 8.678], [8.446, 9.724, 13.168], [2.034, 0.482, 14.293], [3.962, 6.274, 6.154], [1.108, 8.76, 8.264], [2.484, 8.298, 10.311], [6.443, 4.4, 7.647], [5.823, 9.786, 6.697], [7.312, 9.922, 6.108], [7.793, 10.406, 10.666], [1.628, 7.661, 5.928], [7.144, 8.059, 19.392], [7.11, 3.003, 11.601], [0.986, 2.712, 8.755], [5.941, 8.342, 9.255], [6.418, 5.698, 6.655], [5.719, 9.681, 8.326], [1.832, 2.807, 12.278], [1.252, 8.928, 12.68], [4.353, 1.982, 8.333], [0.433, 1.247, 6.272], [5.031, 0.62, 6.224], [8.786, 10.09, 6.661], [0.778, 10.256, 13.523], [5.322, 8.409, 10.694], [3.801, 8.756, 12.672], [1.553, 7.498, 9.165], [9.752, 8.802, 6.398], [9.444, 0.815, 5.809], [1.853, 4.984, 5.832], [3.285, 3.571, 12.111], [9.837, 6.978, 10.932], [5.377, 8.492, 12.295], [4.317, 2.673, 12.986], [2.696, 0.266, 11.572], [7.493, 10.57, 12.236], [5.999, 2.627, 10.468], [0.121, 3.906, 9.402], [8.699, 10.322, 8.277], [7.533, 8.15, 9.249], [6.809, 4.099, 12.73], [0.952, 6.783, 18.653], [0.655, 6.578, 10.082], [1.348, 1.678, 9.934], [2.088, 3.343, 7.766], [9.933, 6.816, 12.524], [8.506, 9.397, 9.617], [4.748, 3.064, 9.509], [8.518, 3.23, 10.812], [7.378, 1.663, 12.575], [5.295, 6.881, 6.797], [3.786, 9.675, 15.738], [7.901, 1.347, 24.535], [7.573, 10.097, 22.721], [4.936, 6.434, 20.39], [8.677, 1.147, 17.54], [1.105, 8.629, 20.845], [10.342, 1.352, 24.484], [5.045, 10.104, 22.525], [8.66, 4.003, 20.031], [2.595, 6.52, 16.512], [1.211, 4.847, 23.01], [2.65, 4.846, 24.537], [5.092, 8.352, 24.483], [9.047, 6.597, 24.11], [6.185, 4.917, 20.945], [7.901, 4.847, 24.539], [2.324, 3.097, 22.722], [5.254, 3.116, 20.371], [2.319, 8.345, 19.254], [4.197, 1.912, 19.211], [1.986, 5.059, 19.232], [3.817, 8.191, 20.541], [2.651, 1.346, 24.536], [0.172, 1.437, 16.801], [10.474, 9.886, 14.849], [0.934, 1.287, 20.884], [7.573, 3.099, 22.723], [3.796, 6.597, 24.111], [3.797, 10.096, 24.11], [6.461, 4.849, 23.011], [9.16, 5.867, 17.59], [10.303, 3.035, 20.419], [10.373, 10.197, 20.415], [2.323, 10.097, 22.722], [6.662, 6.541, 18.99], [6.45, 8.281, 20.847], [8.214, 1.01, 15.506], [3.749, 4.772, 20.172], [3.419, 6.727, 18.473], [3.412, 9.816, 18.293], [6.238, 1.45, 20.919], [2.543, 4.566, 17.197], [7.76, 4.713, 18.53], [1.21, 1.347, 23.011], [9.047, 3.098, 24.112], [10.342, 4.853, 24.48], [10.296, 3.104, 22.526], [1.023, 4.641, 20.901], [7.902, 8.347, 24.536], [1.211, 8.348, 23.008], [9.046, 10.097, 24.111], [2.651, 8.346, 24.534], [10.295, 10.106, 22.524], [10.295, 6.606, 22.525], [8.43, 9.535, 15.172], [6.472, 9.267, 15.621], [0.713, 3.555, 18.702], [9.879, 6.195, 14.382], [2.323, 6.596, 22.722], [9.878, 7.724, 17.623], [6.461, 8.347, 23.01], [8.482, 3.188, 17.229], [6.46, 1.347, 23.01], [5.99, 3.789, 18.552], [7.574, 6.596, 22.724], [10.342, 8.352, 24.481], [8.75, 8.28, 19.306], [3.796, 3.096, 24.112], [5.046, 3.103, 22.528], [5.091, 4.851, 24.483], [5.092, 1.349, 24.482], [5.045, 6.606, 22.526], [6.163, 9.037, 18.507], [6.619, 0.925, 17.805], [4.912, 10.284, 20.248], [5.134, 5.479, 13.799], [3.35, 5.081, 12.579], [4.459, 3.194, 17.071], [3.996, 6.583, 15.334], [0.152, 3.842, 16.583], [9.206, 4.427, 14.764], [1.643, 10.466, 16.628], [9.141, 7.584, 15.569], [7.416, 3.006, 14.796], [1.418, 8.338, 16.639], [5.254, 1.438, 15.573], [5.783, 4.191, 15.568], [2.768, 1.493, 16.734], [9.636, 8.549, 10.436], [4.184, 0.66, 13.751], [0.791, 9.758, 18.615], [9.267, 1.178, 19.496], [9.074, 9.634, 17.136], [5.272, 10.262, 16.894], [0.965, 5.824, 15.442]]}, "run_times": ["melt and quench of 2 cells with the learned potential PET-MAD, 64 runs (167 atoms): 3,577 to 6,317 s each on 4 vCPUs (AMD EPYC, Intel Xeon).", "r²SCAN relaxation in VASP, 128 runs (167 atoms): 1,064 to 16,756 s each on 16 vCPUs (AMD EPYC, Intel Xeon).", "HSE06 single point in VASP, 4 runs (167 atoms): 1,799 to 2,546 s each on 16 vCPUs (AMD EPYC)."]}